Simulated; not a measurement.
{"formula": "MgMnRu2", "space_group": "P4/mmm", "property": "magnetic ground state among collinear orders", "method": {"name": "r²SCAN", "program": "dft", "known_error": "On metals of V to Ni other than oxides and halides in our tests, it told rightly whether a magnet has a net moment or is an antiferromagnet in 82 of 96, made strong magnets' net moments 14% too large on average, and gave moments to 13 of 22 that have no magnetic order. Its competing phases and elements may have used any of our builds. Put on one zero, their energies agreed within 0.13 meV per atom in nine of ten, but about one magnetic run in fifty ended in another state."}, "notes": ["The moments are spins alone, and a site's is that within a sphere whose radius is about 0.4 of its atom's shortest bond.", "Plain r²SCAN's moments in the antiferromagnetic metals that we tested were about right where the measured ones are large, but 1 to 2 μB too high where those are about 2 μB or less. Plain r²SCAN also gives moments, small or large, to many metals that have no magnetic order."], "caution": "Some of these results are doubtful; see the notes after them.", "structure": {"cell": {"a": 2.988, "c": 6.323}, "sites": [["Mg", "1a", 0, 0, 0], ["Mn", "1b", 0, 0, 0.5], ["Ru", "2h", 0.5, 0.5, 0.2739]], "relaxed_in": "r²SCAN", "starting_structure": "a calculated one from the Alexandria database"}, "values": {"magnetic_order": "antiferromagnetic", "kind_of_order_is_decided_in_this_method": true, "net_moment_μB_per_formula_unit": 0.0, "site_moments_μB": {"Mn": [3.15, -3.15], "Ru": [0.44, -0.44]}, "list_of_orders": [{"order": "the ground state's order (spins opposed in none of the Mn–Mn pairs at 2.99 Å, none at 4.23 Å and all at 6.32 Å)", "energy_meV_per_magnetic_atom": -30}, {"order": "spins opposed in half of the Mn–Mn pairs at 2.99 Å, all at 4.23 Å and all at 6.32 Å", "energy_meV_per_magnetic_atom": -26}, {"order": "parallel spins on Mn with Ru opposed", "energy_meV_per_magnetic_atom": 0}, {"order": "spins opposed in half of the Mn–Mn pairs at 2.99 Å, all at 4.23 Å and none at 6.32 Å", "energy_meV_per_magnetic_atom": 9.6}, {"order": "spins opposed in all of the Mn–Mn pairs at 2.99 Å, none at 4.23 Å and all at 6.32 Å", "energy_meV_per_magnetic_atom": 38}]}, "ground_state": {"method": "r²SCAN", "program": "dft", "energy_above_hull_meV_per_atom": 102}, "notes_on_the_results": {"notes": ["By their coarse meshes of k-points, the list's energies can be several meV off.", "Spins are parallel out to 5.98 Å, and opposed in all of the Mn–Mn pairs at 6.32 Å and in none at 6.68 Å. The spins form alternating (001) layers, 6.3 Å apart.", "This is the lowest state found from eight collinear starts. The list's distances and energies, per Mn, are from rougher runs with fewer k-points, on the structure relaxed from parallel spins. With the full k-points, and relaxed only where that promised a gain, this state lies 35 meV per Mn below the state whose large Mn spins are parallel. Relaxing this order promised next to no gain, so its structure is the one to which the parallel start relaxed. The list leaves out further states, from +59 up."]}}